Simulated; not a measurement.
{"formula": "RbKAs3", "space_group": "Fmmm", "property": "orbital make-up of the electronic states", "method": {"name": "r²SCAN+rVV10, with Löwdin's projections of the states", "program": "our DFT code", "known_error": "In our tests on 61 crystals, our DFT code and VASP agreed within 0.05 eV on a centre and 1 point on a share nine times in ten, but another choice of orbitals often changes a share by 10 to 60% of itself, and typically moves a centre by 0.1 eV, or by 0.3 for an early metal's d and 0.7 for a metal's p."}, "notes": ["Our DFT code projects the states on free atoms' orbitals, made orthogonal by Löwdin's method, and our own script averages over energy, so counts and shares are approximate.", "A shell's centre is the mean energy of the middle 80% of its filled states, over all its element's atoms, and its marks are the means around their 10% and 90% points. Its count includes its share of the bonds, so a formally empty shell has one too.", "Energies are from the valence-band top, and states are counted down to −17 eV. A shell may have gaps between its marks, so its centre is a mean and needn't be a level. Weight in a distant band can pull a mark far out, and the centre too.", "The shares of the highest filled and the lowest empty state are means over any states that are degenerate with them. Those within 0.3 eV can differ, since a flatter band nearby can outweigh that state.", "The rest of the states lies in shells that aren't named, such as most elements' outer s, or in no orbital, as between the atoms. Most metals' empty p shells aren't projected on, so their neighbours' counts and shares take in part of that weight.", "These states are calculated without spin–orbit coupling, which would split Rb 4p."], "caution": "The crystal's structure or ground state is in some doubt; see the notes after the results.", "structure": {"cell": {"a": 8.598, "b": 9.904, "c": 15.376}, "sites": [["Rb", "8f", 0.25, 0.25, 0.25], ["K", "8h", 0, 0.247, 0], ["As", "8i", 0, 0, 0.3457], ["As", "16n", 0.2421, 0, 0.4224]], "relaxed_in": "r²SCAN+rVV10", "starting_structure": "a calculated one, made by putting other elements into a structure from the Materials Project or the Crystallography Open Database and relaxing it with the learned potential PET-OMat"}, "values": {"filled_shells": {"Rb 4p": {"electrons_per_atom": 6.0, "centre_eV": -12.28, "lower_mark_eV": -12.6, "upper_mark_eV": -12.1}, "K 3p": {"electrons_per_atom": 6.0, "centre_eV": -14.78, "lower_mark_eV": -14.9, "upper_mark_eV": -14.6}, "As 4s": {"electrons_per_atom": 1.7, "centre_eV": -10.93, "lower_mark_eV": -13.6, "upper_mark_eV": -6.0}, "As 4p": {"electrons_per_atom": 3.7, "centre_eV": -3.01, "lower_mark_eV": -7.9, "upper_mark_eV": -0.8}}, "shares_within_0.3_eV_of_the_valence_band_top_percent": {"As 4p": 95, "the rest": 5}, "shares_within_0.3_eV_of_the_conduction_band_bottom_percent": {"As 4p": 77, "As 4s": 8, "the rest": 15}, "shares_of_the_highest_filled_state_percent": {"As 4p": 97, "the rest": 3}, "shares_of_the_lowest_empty_state_percent": {"As 4p": 64, "As 4s": 16, "the rest": 20}}, "ground_state": {"method": "r²SCAN+rVV10", "program": "our DFT code", "energy_above_hull_meV_per_atom": 1, "magnetic_order": "none"}, "notes_on_the_results": {"notes": ["The highest energy at which Rb 4p holds most of the states is −11.90 eV, and the next band begins 1.70 eV above that. The highest energy at which K 3p holds most of the states is −14.65 eV, and the next band begins 0.80 eV above that.", "The remaining notes are on the crystal's structure and ground state.", "At its size, the gap in r²SCAN+rVV10 is typically 20 to 40% too narrow, by our tests, and can be under half the real one."]}, "run_times": {"this_property": ["Our DFT code, r²SCAN+rVV10 single point with density of states (10 atoms, 5×5×5 k-mesh, 10×10×10 k-mesh for the density of states): 39 s on 16 vCPUs (Intel Xeon)."]}}